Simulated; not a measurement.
{"formula": "EuTe", "space_group": "Fm-3m", "property": "the elastic constants, and the bulk, shear and Young's moduli", "method": {"name": "small strains, starting from the crystal as relaxed in vdW-DF2", "program": "VASP 6.6.1", "run_in": "vdW-DF2", "as_run": ["VASP strained the relaxed crystal, in vdW-DF2."], "in_general": "The cell is strained slightly along each independent direction, its atoms are relaxed, and the elastic constants are read from the stresses, in the ground state's own method and magnetic order. The moduli are Hill's means for a dense polycrystal at 0 K. They say how a perfect crystal gives at first, and nothing of when it yields or breaks. Our DFT code, VASP or ABINIT gives the forces and stresses, and our own scripts fit the constants to them. Outside our DFT code they also relax the atoms, and they correct VASP's stress for its cutoff.", "caveats": ["The ground state's runs didn't search the filling of the open d or f shell, so a state of lower energy, perhaps with a gap, may have been missed."]}, "notes": ["VASP strained the relaxed crystal, in vdW-DF2."], "structure": {"cell": {"a": 6.74}, "sites": [["Eu", "4a", 0, 0, 0], ["Te", "4b", 0.5, 0.5, 0.5]], "relaxed_in": "vdW-DF2", "starting_structure": "a measured one from the Crystallography Open Database"}, "values": {"bulk_modulus_in_GPa": 31, "shear_modulus_in_GPa": 22, "Young's_modulus_in_GPa": 52}, "notes_on_the_results": {"notes": ["Elastic constants in GPa (atoms relaxed under strains of about 2%): C₁₁ = 77.5, C₁₂ = 7.8, C₄₄ = 15.4.", "A polycrystal, by Hill's mean: bulk modulus 31.0 GPa, shear modulus 21.5 GPa, Young's modulus 52.4 GPa, Poisson's ratio 0.22."]}, "run_times": {"this_calculation": ["The learned potential PET-OMat, finite-difference Hessian to precondition DFT's relaxation, 3 runs (2 atoms): 1 s each on 4 vCPUs (AMD EPYC), summing to 3 s.", "VASP, vdW-DF2 relaxation in a fixed cell for the elastic constants, 3 runs (2 atoms, 17×17×17 k-mesh, spin-polarised, 1 step): 91 s to 5.0 min each on 16 vCPUs (AMD EPYC), summing to 11 min.", "Together these used 2.9 vCPU-hours."]}}